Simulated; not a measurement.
{"formula": "TlCr2SnO8", "space_group": "C2/m", "property": "Mössbauer parameters", "of": {"nucleus": "119Sn"}, "method": {"name": "r²SCAN", "program": "dft", "known_error": "In our tests its isomer shifts missed 27 measured ones by 0.12 mm/s on average, and its splittings were typically a quarter off, and too large for tin(II)."}, "notes": ["The parameters are for atoms at rest. Velocities are for the γ ray of 23.87 keV. They are calculated without the U, on the structure and in the magnetic order that r²SCAN+U gave. The splitting has the sign of eQVzz, for the excited level's tabulated quadrupole moment Q of −132 mb (Stone, IAEA, INDC(NDS)-0833, 2021).", "The hyperfine field rests on the calculated magnetic order, leaves out its orbital and dipolar parts, and isn't given as a value. At Sb in Pd₂MnSb it was 15% too large (Phys. Rev. C 13, OSTI 7362589).", "The isomer shift is against CaSnO₃ or SnO₂, from the density at the nucleus by a straight line that is fitted to the measured shifts of 27 sites. How well it ranks similar crystals hasn't been tested.", "Spin–orbit coupling is left out, which can move the gradients at and beside Tl and Sn. In our tests it moved some heavy elements' by next to nothing, and Bi's in Bi₂Se₃ by over half.", "The gradients are those of the magnetic state, whose order, uneven filling of the orbitals or slight distortion can give a site a gradient or an asymmetry that the structure's symmetry forbids.", "The remaining notes are on the crystal's structure and ground state.", "r²SCAN+U can choose the wrong magnetic order, or give one to a crystal that really has none."], "caution": "The crystal's structure or ground state is in some doubt; see the notes after the results.", "structure": {"cell": {"a": 8.661, "b": 5.626, "c": 7.966, "beta": 96.22}, "sites": [["Tl", "2a", 0, 0, 0], ["Cr", "4i", 0.3814, 0, 0.7073], ["Sn", "2c", 0, 0, 0.5], ["O", "4i", 0.236, 0, 0.5498], ["O", "4i", 0.3164, 0, 0.8873], ["O", "8j", 0.0112, 0.2513, 0.3136]], "relaxed_in": "r²SCAN+U (U = 1 eV on Cr)", "starting_structure": "a calculated one from the Alexandria database"}, "values": {"sites": {"Sn": {"isomer_shift_mm_per_s": 0.17, "quadrupole_splitting_mm_per_s": -0.13, "Vzz_1e21_V_per_m2": 1.57, "asymmetry": 0.21, "Vzz_axis": "at 74° to its shortest bond (to O)", "contact_hyperfine_field_T": null}}}, "ground_state": {"method": "r²SCAN+U", "program": "dft", "energy_above_hull_meV_per_atom": 91, "magnetic_order": "ferromagnetic", "kind_of_order_is_decided_in_this_method": false}, "notes_on_the_results": {"notes": ["At Sn the calculation gives a contact hyperfine field of +83.6 T, counted as positive along the crystal's net spin moment.", "By Löwdin's projections, Sn's valence shell holds 0.82 s and 1.41 p electrons, of which the p orbital along the axis of Vzz holds 0.47 electrons, and the two across it 0.47 each on average. These counts move charge from anions to cations, so they compare only between sites with like neighbours, and to about 0.03 electron. In our tests an imbalance of under 0.2 electron followed the gradient poorly. In a few test crystals an s electron was worth about +3.6 mm/s of shift, and a p electron −0.4.", "The remaining notes are on the crystal's structure and ground state.", "The magnetic order is undecided, since the lowest states are too close to rank with confidence.", "The electrons with a U may settle in several states, and this is the lowest that a search found in this cell.", "The ground state's Fermi level lies about 0.5 eV above a gap of about 1.8 eV, with 1 electron between them for every 12 atoms.", "The crystal comes out as a metal with its U, which suits insulators: a U favours moments, and an order of charges or orbitals that would open a gap can be missed."]}, "run_times": {"this_property": ["r²SCAN single point (12 atoms, 48 k-points, spin-polarised): 24 s on 4 vCPUs (Intel Xeon).", "r²SCAN single point, 2 runs (12 atoms, 480 k-points, spin-polarised): 60 to 79 s each on 16 vCPUs (Intel Xeon).", "r²SCAN single point with electric field gradients, 2 runs (12 atoms, spin-polarised): 46 s (480 k-points) and 2.6 min (1,024 k-points) on 16 vCPUs (Intel Xeon).", "Together these used 92 vCPU-minutes."]}}